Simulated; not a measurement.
{"formula": "LiBaClF2", "space_group": "Cmcm", "property": "relaxed structure and formation energy", "method": {"name": "r²SCAN", "program": "dft", "known_error": "On oxides and halides in our tests, it missed measured formation enthalpies by 0.07 eV per atom and volumes by 1% on average. Its competing phases and elements may have used any of our builds. Put on one zero, their energies agreed within 0.13 meV per atom in nine of ten, but about one magnetic run in fifty ended in another state."}, "notes": ["A learned potential took the relaxation's first steps, and DFT finished it. No distortion of lower symmetry was looked for, except any that an order of spins or orbitals brings, so the crystal may be unstable against one.", "The hull is built from a list of measured and predicted phases of these elements, in the same method. Most of those were relaxed by a learned potential and then loosely by DFT, which in a few left the potential's cell as it was.", "The formation energy is relative to bcc Li, bcc Ba, Cl₂ molecules and F₂ molecules.", "Our list of phases has no other structure of this formula, so none was compared.", "The gap of a halide in r²SCAN is typically 25 to 35% too narrow, by our tests."], "values": {"formation_energy_eV_per_atom": -3.388, "energy_above_hull_meV_per_atom": 62, "cohesive_energy_eV_per_atom": 4.72, "band_gap_eV": 7.04, "gap_is_direct": true, "least_direct_gap_eV": 7.04, "density_g_per_cm3": 4.02, "volume_Å3_per_atom": 17.97, "magnetic_order": "none", "dimensions_of_bonding": 3, "is_polar": false, "nearest_neighbours_Å": {"Li–F": 1.83, "Ba–F": 2.67, "Li–Cl": 2.86}, "neighbours": {"Li": "2 F at 1.83 Å (180° apart) and 4 Cl at 2.86 Å [LiF₂Cl₄ octahedron, uneven bonds]", "Ba": "6 F (4 at 2.67 and 2 at 2.68 Å) and 3 Cl (1 at 3.17 and 2 at 3.30 Å)", "Cl": "4 Li at 2.86 Å and 3 Ba (1 at 3.17 and 2 at 3.30 Å)", "F": "1 Li at 1.83 Å and 3 Ba (2 at 2.67 and 1 at 2.68 Å)"}, "shortest_distances_of_other_pairs_Å": {"Li–Ba": 3.68, "Li–Li": 3.79}, "lowest_mixture_of_other_formulas": [{"formula": "BaClF", "space_group": "P4/nmm", "share_of_atoms": 0.6, "formation_energy_eV_per_atom": -3.637, "structure_is_from": "the Materials Project"}, {"formula": "LiF", "space_group": "Fm-3m", "share_of_atoms": 0.4, "formation_energy_eV_per_atom": -3.171, "structure_is_from": "the Materials Project"}], "energy_above_that_mixture_meV_per_atom": 62}, "structure": {"cell": {"a": 4.122, "b": 11.507, "c": 7.577}, "sites": [["Li", "4a", 0, 0, 0], ["Ba", "4c", 0, 0.2744, 0.25], ["Cl", "4c", 0, 0.5503, 0.25], ["F", "8f", 0, 0.1554, 0.5535]], "relaxed_in": "r²SCAN", "before_relaxation": {"source": "a calculated one from the Alexandria database", "space_group": "Cmcm", "cell": {"a": 4.166, "b": 11.69, "c": 7.701}, "sites": [["Li", "4a", 0, 0, 0], ["Ba", "4c", 0, 0.2736, 0.25], ["Cl", "4c", 0, 0.5482, 0.25], ["F", "8f", 0, 0.1563, 0.553]]}}, "notes_on_the_results": {"notes": ["Through its 4 Cl and 2 F, Li shares faces with 2 Ba, edges with 4 Li and 4 Ba, and corners with 4 Li (Li–Cl–Li 157°) and 4 Ba. Through its 3 Cl and 6 F, Ba shares faces with 2 Li and 2 Ba, edges with 4 Li and 4 Ba, and corners with 4 Li and 4 Ba.", "No moments survive from a start with parallel spins.", "The band gap is direct, at Γ."]}, "run_times": {"relaxation_and_ground_state": ["The learned potential PET-MAD, first guess at the structure, which DFT may not use (10 atoms): 12 s on 4 vCPUs (Intel Xeon).", "r²SCAN single point, 2 runs (10 atoms): 11 s (48 k-points, spin-polarised) and 13 s (240 k-points) on 4 vCPUs (Intel Xeon).", "r²SCAN relaxation (10 atoms, 48 k-points, 4 steps): 19 s on 4 vCPUs (Intel Xeon).", "r²SCAN single point with band energies, 2 runs (10 atoms, 48 k-points): 7 s (bands at 11 k-points) and 16 s (bands at 76 k-points) on 4 vCPUs (Intel Xeon).", "Together these used 5.2 vCPU-minutes."]}}